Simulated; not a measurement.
{"formula": "La2(C4O4)(SO4)2·4H2O", "space_group": "P2_1/c", "property": "effective masses", "method": {"name": "r²SCAN+rVV10 without spin–orbit coupling or phonons, as the bare bands' conductivity masses, averaged over each edge's carriers at 300 K", "program": "The DFT code and BoltzTraP2 26.3.1"}, "notes": ["A carrier's mass is the harmonic mean over directions.", "The distance to the next band is the least at one k-point, among the states within 0.1 eV of the edge.", "A density-of-states mass gives the effective density of states at 300 K, and can lie under the conductivity mass where a band isn't parabolic.", "Values are capped at 50 mₑ. A heavier mass is only rough, and the interpolation's noise can make it far too light.", "The remaining notes are on the crystal's structure and ground state.", "The gap in r²SCAN+rVV10 is typically 20 to 30% too narrow, by our tests."], "caution": "Some of these results are doubtful; see the notes after them.", "structure": {"cell": {"a": 6.496, "b": 10.899, "c": 10.789, "beta": 117.92}, "sites": [["La", "4e", 0.0602, 0.1583, 0.3921], ["H", "4e", 0.0555, 0.5214, 0.6607], ["H", "4e", 0.1363, 0.1037, 0.1285], ["H", "4e", 0.3036, 0.1006, 0.7011], ["H", "4e", 0.4586, 0.2091, 0.7031], ["C", "4e", 0.3623, 0.0566, 0.9834], ["C", "4e", 0.4184, 0.5238, 0.3948], ["S", "4e", 0.2729, 0.6762, 0.9625], ["O", "4e", 0.1252, 0.0572, 0.2021], ["O", "4e", 0.1433, 0.5634, 0.9668], ["O", "4e", 0.1953, 0.7107, 0.8152], ["O", "4e", 0.1911, 0.1231, 0.9618], ["O", "4e", 0.2137, 0.7283, 0.5382], ["O", "4e", 0.2971, 0.1844, 0.6667], ["O", "4e", 0.3204, 0.5492, 0.267], ["O", "4e", 0.4766, 0.1523, 0.467]], "relaxed_in": "r²SCAN+rVV10", "starting_structure": "a measured one from the Crystallography Open Database"}, "values": {"electron_mass_mₑ": 14, "electron_masses_by_direction_mₑ": {"at 23° from the normal to the bc plane": 9.2, "along b": 10, "along [10−1]": "over 50"}, "electron_density_of_states_mass_mₑ": 12, "effective_density_of_conduction_states_at_300_K_per_cm3": 9.8e+20, "conduction_bottom_at": "Γ", "distance_to_the_next_conduction_band_eV": 0.0, "hole_mass_mₑ": 12, "hole_masses_by_direction_mₑ": {"at 18° from a": 8.4, "at 18° from the normal to the ab plane": 16, "along b": 17}, "hole_density_of_states_mass_mₑ": 7.7, "effective_density_of_valence_states_at_300_K_per_cm3": 5.4e+20, "valence_top_at": "Γ", "distance_to_the_next_valence_band_eV": 0.0}, "ground_state": {"method": "r²SCAN+rVV10", "program": "dft", "energy_above_hull_meV_per_atom": 90, "magnetic_order": "none"}, "notes_on_the_results": {"notes": ["Electrons, whose edge lies at Γ: 9.20 mₑ at 23° from the normal to the bc plane, 9.99 along b and 360 along [10−1], with a harmonic mean of 14.2. Their density-of-states mass, with all bands and valleys, is 11.5 mₑ. At the edge's own wavevector, the next band lies 0.09 eV higher. Among the states within 0.1 eV of the edge, that vertical distance falls to zero."], "on_the_method": {"known_error": "We have no test on bands as narrow as its electrons' and holes', whose masses depend strongly on the functional, and whose real carriers often hop as small polarons."}}, "run_times": {"this_property": ["r²SCAN+rVV10 single point with band energies, 5 runs (64 atoms, 20 k-points): from 17 s (bands at 18 k-points) to 2.6 min (bands at 320 k-points) on 16 vCPUs (AMD EPYC), summing to 6.5 min.", "BoltzTraP2, band interpolation and Boltzmann transport (64 atoms, 7 bands, 199 irreducible k-points): 4 s on 4 vCPUs (AMD EPYC).", "Together these used 1.7 vCPU-hours."]}}